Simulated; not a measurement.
{"formula": "La4Sb3", "space_group": "I-43d", "property": "surface energy and work function", "of": {"face": "(1 0 0)", "terminations": ["half a plane of La, with Sb at 0.52 Å beneath it as cut", "half a plane of La, with 2 Sb at 0.69 Å beneath it as cut"]}, "method": {"name": "r²SCAN+rVV10 on a slab", "program": "dft", "known_error": "In our r²SCAN tests, work functions were 0.2 eV too low on average and up to 0.7 (37 faces of 16 crystals), and five elements' mean surface energies within 21% of measurement; compounds' are untested."}, "notes": ["The surface stress is rough: in our test on one face of a metal, it went from 0.8 to 1.9 N/m with the mesh and the thickness.", "The cut leaves half of one plane on each side, and a face that ends in a whole plane can have very different values.", "The cut breaks 17.1 La–Sb (3.22 to 3.48 Å) and 5.3 La–La (3.73 Å) bonds per nm², for the two new faces together.", "The slab's two sides differ, so its energy and stress are their means, and any pair of numbers is in the order of the terminations.", "The slab is bare and stoichiometric. A learned potential (PET-OMat) chose its cut and starting positions, from which r²SCAN+rVV10 relaxed it, with its middle held. A reconstruction may have been missed, and no other thickness was tried.", "The values leave out spin–orbit coupling."], "caution": "Some of these results are doubtful; see the notes after them.", "structure": {"cell": {"a": 9.675}, "sites": [["La", "16c", 0.0708, 0.0708, 0.0708], ["Sb", "12a", 0.375, 0, 0.25]], "relaxed_in": "r²SCAN+rVV10", "starting_structure": "a measured one from the Crystallography Open Database", "slab": {"atoms": 42, "thickness_A": 14.5, "surface_cell": {"a": 9.67, "b": 9.67, "gamma": 90.0}}}, "values": {"mean_surface_energy_J_per_m2": 1.01, "work_function_eV": [2.56, 3.11], "mean_tensile_surface_stress_averaged_over_directions_N_per_m": 0.3, "outer_atoms_move_out_from_slab_middle_A": [{"La": -0.33}, {"La": -0.86}]}, "ground_state": {"method": "r²SCAN+rVV10", "program": "dft", "energy_above_hull_meV_per_atom": 0, "magnetic_order": "none"}, "notes_on_the_results": {"notes": ["Relaxing forms new La–Sb bonds of 3.37 Å in place of severed ones.", "It moves La atoms by up to 2.1 Å, so the values are of a face that has rearranged, and may no longer end as it was cut.", "Another cut of this face gives 1.03 J/m², as the mean of its two sides.", "Another cut of this face gives 1.1 J/m²."]}, "run_times": {"this_property": ["The learned potential PET-OMat, first guess at the structure, which DFT may not use (14 atoms): 6 s on 4 vCPUs (AMD EPYC).", "The learned potential PET-OMat, screening and relaxations of candidate slabs, 3 runs (at most 112 atoms): from 54 s (1 face) to 4.0 min (8 faces) on 16 vCPUs, summing to 6.2 min.", "r²SCAN+rVV10 relaxation in a fixed cell, 6 runs (cell with vacuum): from 1.9 min (28 atoms, 25 k-points, 5 steps) to 11 min (56 atoms, 15 k-points, 5 steps) on 16 vCPUs (AMD EPYC), summing to 28 min.", "r²SCAN+rVV10 relaxation in a fixed cell (84 atoms, 10 k-points, cell with vacuum, 5 steps): 9.9 min on 32 vCPUs (AMD EPYC).", "r²SCAN+rVV10 single point, 12 runs: from 87 s (14 atoms, 476 k-points) to 11 min (84 atoms, 14 k-points, cell with vacuum) on 16 vCPUs (AMD EPYC), summing to 46 min.", "Together these used 27 vCPU-hours.", "These runs were for 7 cuts of its faces together."]}}